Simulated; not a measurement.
{"formula": "TaZnAl", "space_group": "Amm2", "property": "orbital make-up of the electronic states", "method": {"name": "r²SCAN, with Löwdin's projections of the states", "program": "our DFT code", "known_error": "In our tests on 61 crystals, our DFT code and VASP agreed within 0.05 eV on a centre and 1 point on a share nine times in ten, but another choice of orbitals often changes a share by 10 to 60% of itself, and typically moves a centre by 0.1 eV, or by 0.3 for an early metal's d and 0.7 for a metal's p."}, "notes": ["Our DFT code projects the states on free atoms' orbitals, made orthogonal by Löwdin's method, and our own script averages over energy, so counts and shares are approximate.", "A shell's centre is the mean energy of the middle 80% of its filled states, over all its element's atoms, and its marks are the means around their 10% and 90% points. Its count includes its share of the bonds, so a formally empty shell has one too.", "In our tests against measurement (in arXiv:1505.05245 and arXiv:2007.11150), r²SCAN put the d states of Zn and Cd 1.6 to 3.2 eV too high.", "Energies are from the Fermi level, and states are counted down to −17 eV. A shell may have gaps between its marks, so its centre is a mean and needn't be a level. Weight in a distant band can pull a mark far out, and the centre too.", "Densities of states are of both spins, and are converged to about 5%, except beside narrow peaks and in dips. Those at the Fermi level are averaged over about 0.1 eV, so beside a steep edge they take in its tail.", "The rest of the states lies in shells that aren't named, such as most elements' outer s, or in no orbital, as between the atoms. Most metals' empty p shells aren't projected on, so their neighbours' counts and shares take in part of that weight.", "These states are calculated without spin–orbit coupling, which would split Ta 5d."], "structure": {"cell": {"a": 8.276, "b": 5.037, "c": 8.605}, "sites": [["Ta", "4c", 0.1906, 0, 0], ["Ta", "4c", 0.3149, 0, 0.3284], ["Zn", "2a", 0, 0, 0.4919], ["Zn", "2b", 0.5, 0, 0.8295], ["Zn", "4d", 0, 0.2402, 0.2515], ["Al", "4c", 0.2424, 0, 0.6661], ["Al", "4e", 0.5, 0.2433, 0.0737]], "relaxed_in": "r²SCAN", "starting_structure": "a calculated one from the Materials Project"}, "values": {"filled_shells": {"Ta 5d": {"electrons_per_atom": 4.3, "centre_eV": -1.94, "lower_mark_eV": -5.4, "upper_mark_eV": -0.6}, "Zn 3d": {"electrons_per_atom": 9.9, "centre_eV": -7.82, "lower_mark_eV": -8.4, "upper_mark_eV": -7.1}, "Al 3p": {"electrons_per_atom": 2.7, "centre_eV": -4.07, "lower_mark_eV": -8.4, "upper_mark_eV": -1.2}}, "states_at_the_fermi_level_per_eV_per_atom": 0.18, "mean_states_per_eV_per_atom_in_ranges_from_the_fermi_level": {"−1.5 to 0 eV": 0.63, "−0.3 to 0 eV": 0.27, "0 to 0.3 eV": 0.13, "0 to 1.5 eV": 0.28}, "shares_at_the_fermi_level_percent": {"Ta 5d": 73, "Al 3p": 14, "Zn 3d": 2, "the rest": 12}, "states_at_the_fermi_level_per_eV_per_atom_of_its_element": {"Ta 5d": 0.4, "Zn 3d": 0.009, "Al 3p": 0.075}}, "ground_state": {"method": "r²SCAN", "program": "our DFT code", "energy_above_hull_meV_per_atom": 16, "magnetic_order": "none"}, "notes_on_the_results": {"notes": ["Within 1.5 eV of the Fermi level the density of states, per eV and atom and averaged over about 0.1 eV, is highest (1.10) at −1.00 eV. It stays above half of that from −1.88 to −0.78 eV, which reaches beyond those 1.5 eV. Within 1.5 eV of the Fermi level it is lowest (0.11) at +0.20 eV.", "The remaining notes are on the crystal's structure and ground state.", "The crystal lies 16 meV per atom above another structure of this formula, one from our own calculations in space group Cmcm."]}, "run_times": {"this_property": ["Our DFT code, r²SCAN single point with density of states (12 atoms, 320 k-points, 1,800-point k-mesh for the density of states): 47 s on 16 vCPUs (AMD EPYC)."]}}